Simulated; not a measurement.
{"formula": "Pt2Si", "space_group": "I4/mmm", "property": "dilute substitutional solute", "of": {"solute": "Ir"}, "method": {"name": "r²SCAN supercell, relaxed in a fixed cell and corrected for its strain", "program": "our DFT code", "known_error": "In pure non-magnetic metals, plain r²SCAN missed 22 measured heats of solution by 0.13 eV on average and up to 0.5, 32 changes of volume by 0.6 Å³ and up to 3.8, with transition metals' the worst, and 18 bindings with a vacancy by 0.07 eV and up to 0.2, and all three heats at saturation were 0.3 to 0.7 eV too high; no compound was checked."}, "notes": ["One atom of Ir took the place of one of Pt or Si in a supercell of 48 atoms that repeats every 9.9 Å, and the atoms were relaxed in the fixed cell. Each of two unlike sites was calculated.", "No site between the atoms was calculated. Each relaxation kept its starting symmetry, so a lower form with less would have been missed. Zero-point motion and the entropy of vibrations are left out.", "The values leave out spin–orbit coupling."], "structure": {"cell": {"a": 3.945, "c": 5.952}, "sites": [["Pt", "4d", 0, 0.5, 0.25], ["Si", "2a", 0, 0, 0]], "relaxed_in": "r²SCAN", "starting_structure": "a measured one from the Crystallography Open Database"}, "values": {"replaces": "Pt", "heat_of_solution_from_its_element_eV": -0.89, "chemical_potential_of_the_replaced_atom_for_that_heat_from_its_element_eV": -0.92, "heat_of_solution_at_saturation_eV": -0.07, "change_of_volume_Å3_per_solute_atom": -1.4}, "ground_state": {"method": "r²SCAN", "program": "our DFT code", "energy_above_hull_meV_per_atom": 0, "magnetic_order": "none"}, "repeats": [{"of": "a solute", "report": ["Ir as a solute, by VASP in r²SCAN, with the atoms where our DFT code left them, and our DFT code's values in brackets: its heat of solution is −0.90 eV (−0.89), its heat at saturation is −0.07 eV (−0.07) and it changes the volume by −1.5 Å³ (−1.4).", "Only the sites that gave those values were repeated. The repeat keeps the first calculation's atoms and supercell, so it doesn't show whether a lower form was missed, or test the supercell's size. It takes the first calculation's corrections for finer k-points and for the cell's swelling, its bulk modulus, and its chemical potentials as counted from the elements."], "run_times": {"this_calculation": ["Our DFT code, r²SCAN single point (3 atoms, 432 k-points): 3 s on 4 vCPUs (Intel Xeon 6975P-C)."]}}], "notes_on_the_results": {"notes": ["Its heat of solution on Pt is −0.89 eV, counted from fcc Ir (space group Fm-3m), so dissolving it gives off heat. That is for the growth of the host that favours the solute most, with a chemical potential, counted from the element at 0 K, of −0.92 eV for Pt, in equilibrium with solid Pt₆Si₅ from the Materials Project. It would be 2.16 eV on Si, in the growth that favours each. So those differences aren't site preferences. In a growth in which the host is poorest in Pt, the Ir prefers the site of Pt to that of Si by 4.47 eV. In a growth in which the host is poorest in Si, the Ir prefers the site of Pt to that of Si by 2.34 eV. At saturation the heat on Pt is −0.07 eV, with chemical potentials, counted from the elements at 0 K, of −0.12 eV for Ir and −0.21 eV for Pt, in equilibrium with solid IrPtSi from OQMD. That heat depends on how stable solid IrPtSi really is, for which only a predicted structure was used. With little or no cost even then, it may dissolve far beyond the dilute limit, or form a compound that isn't listed.", "Relaxing moves the nearest atoms: 4 Si by 0.06 Å inwards on average; 4 Pt by 0.02 Å outwards on average. By the cell's stress and the host's bulk modulus, each atom of Ir would shrink the crystal by 1.4 Å³, or 9% of a mean atom's volume. The Ir has next to no moment."]}, "run_times": {"this_property": ["Our DFT code, r²SCAN single point, 7 runs: from 9 s (3 atoms, 3,072 k-points) to 90 s (48 atoms, 192 k-points) on 16 vCPUs (AMD EPYC), summing to 4.2 min.", "Our DFT code, r²SCAN relaxation in a fixed cell, 4 runs (48 atoms, 3×3×3 k-mesh): from 21 s to 32 s (both of those: 5 steps) on 16 vCPUs (AMD EPYC), summing to 1.8 min.", "Its runs, timed or not, include those on the perfect crystal, but not any shared ones behind its elements' energies and its competing phases."]}}